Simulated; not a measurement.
{"formula": "C16H17ClN4OS", "space_group": "P-1", "property": "Bader charges", "method": {"name": "r²SCAN+rVV10, with Bader's analysis of the density", "program": "our DFT code", "known_error": "In our tests on over 100 crystals, our DFT code's and VASP's mean charges of an element differed by 0.01 e in the median, and by about 0.3 e at most, in perchlorates, where our DFT code's match a calculation with all the electrons."}, "notes": ["Sites are numbered by element in the order of the structure's list, and are given only where an element's atoms differ by 0.05 e or more.", "A Bader charge is not an oxidation state: in a salt it's usually smaller, and in an alloy it also counts how the atoms share the space.", "Our own script averages the atoms' charges, and gives any maximum of the density on a bond between two like atoms of a non-metal or metalloid to those atoms.", "The remaining notes are on the crystal's structure and ground state.", "In a crystal of molecules, the gap in r²SCAN+rVV10 was typically 35 to 45% narrower than by G₀W₀ in our tests."], "values": {"mean_charges_e": {"C": 0.25, "H": 0.1, "O": -1.21, "N": -1.09, "S": 0.19, "Cl": -0.25}, "charges_of_unlike_sites_e": {"C1": 0.46, "C2": -0.02, "C3": -0.02, "C4": 0.07, "C5": 0.03, "C6": -0.03, "C7": 0.15, "C8": -0.03, "C9": 0.93, "C10": 1.46, "C11": 0.01, "C12": 1.08, "C13": -0.13, "C14": -0.03, "C15": 0.0, "C16": 0.02, "H1": 0.07, "H2": 0.07, "H3": 0.02, "H4": 0.01, "H5": -0.01, "H6": 0.03, "H7": 0.01, "H8": -0.01, "H9": 0.09, "H10": 0.01, "H11": 0.05, "H12": 0.08, "H13": 0.08, "H14": 0.52, "H15": 0.51, "H16": 0.06, "H17": 0.07, "N1": -0.77, "N2": -0.94, "N3": -1.31, "N4": -1.32}, "mean_basin_volumes_Å3": {"C": 9.2, "H": 6.2, "O": 17.6, "N": 16.5, "S": 26.2, "Cl": 30.9}}, "structure": {"cell": {"a": 5.803, "b": 11.102, "c": 13.603, "alpha": 71.44, "beta": 84.07, "gamma": 84.13}, "sites": [["C", "2i", -0.0084, 0.1329, 0.1937], ["C", "2i", 0.0517, 0.3464, 0.7005], ["C", "2i", 0.0629, 0.3391, 0.8853], ["C", "2i", 0.0721, 0.6088, 0.2117], ["C", "2i", 0.097, 0.4626, 0.2446], ["C", "2i", 0.1447, 0.2911, 0.4177], ["C", "2i", 0.1904, 0.1134, 0.1274], ["C", "2i", 0.2253, 0.399, 0.3419], ["C", "2i", 0.2466, 0.0062, 0.095], ["C", "2i", 0.2363, 0.4159, 0.1615], ["C", "2i", 0.2655, 0.2301, 0.5052], ["C", "2i", 0.3075, 0.2251, 0.1017], ["C", "2i", 0.4014, 0.8914, 0.6793], ["C", "2i", 0.4313, 0.4447, 0.3552], ["C", "2i", 0.4463, 0.6146, 0.5576], ["C", "2i", 0.4697, 0.2779, 0.5164], ["H", "2i", -0.0137, 0.254, 0.4077], ["H", "2i", 0.0751, 0.5736, 0.7426], ["H", "2i", 0.0601, 0.2427, 0.722], ["H", "2i", 0.0353, 0.615, 0.3715], ["H", "2i", 0.0277, 0.6364, 0.0483], ["H", "2i", 0.0883, 0.2355, 0.9071], ["H", "2i", 0.2339, 0.3775, 0.871], ["H", "2i", 0.2304, 0.3742, 0.6849], ["H", "2i", 0.1995, 0.148, 0.5649], ["H", "2i", 0.2453, 0.6448, 0.1934], ["H", "2i", 0.3168, 0.8959, 0.6102], ["H", "2i", 0.2883, 0.5777, 0.5469], ["H", "2i", 0.4365, 0.7922, 0.7248], ["H", "2i", 0.4183, 0.7989, 0.9974], ["H", "2i", 0.459, 0.6493, 0.976], ["H", "2i", 0.4966, 0.528, 0.2967], ["H", "2i", 0.4384, 0.0603, 0.343], ["O", "2i", 0.3999, 0.4692, 0.1074], ["N", "2i", -0.0164, 0.2425, 0.2116], ["N", "2i", 0.1785, 0.3005, 0.1548], ["N", "2i", 0.2862, 0.9145, 0.0708], ["N", "2i", 0.5003, 0.2593, 0.0424], ["S", "2i", 0.221, 0.9738, 0.7574], ["Cl", "2i", 0.3758, 0.7976, 0.3747]], "relaxed_in": "r²SCAN+rVV10", "starting_structure": "a measured one from the Crystallography Open Database"}, "ground_state": {"method": "r²SCAN+rVV10", "program": "our DFT code", "energy_above_hull_meV_per_atom": 247, "magnetic_order": "none"}, "notes_on_the_results": {"notes": ["The basins leave out 5% of the cell, where the density is under 0.001 electrons per bohr³.", "The remaining notes are on the crystal's structure and ground state.", "Its volume ends 7% smaller than in the measured structure from which it began. The calculation leaves out thermal and zero-point expansion."]}, "run_times": {"this_property": ["Our DFT code, r²SCAN+rVV10 single point with Bader charges (80 atoms, 60 k-points): 83 s on 16 vCPUs (Intel Xeon)."]}}